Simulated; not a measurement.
{"formula": "Ni7Pt5", "space_group": "P2", "property": "magnetic ground state among collinear orders", "method": {"name": "r²SCAN", "program": "dft", "known_error": "On metals of V to Ni other than oxides and halides in our tests, it told rightly whether a magnet has a net moment or is an antiferromagnet in 82 of 96, made strong magnets' net moments 14% too large on average, and gave moments to 13 of 22 that have no magnetic order. Its competing phases and elements may have used one too. Put on one zero, their energies agreed within 0.13 meV per atom in nine of ten, but about one magnetic run in fifty ended in another state."}, "notes": ["The moments are spins alone, and a site's is that within a sphere whose radius is about 0.4 of its atom's shortest bond.", "A label such as Ni1 counts that element's sites, in the structure's order.", "The values with spin–orbit coupling rest on a further run, with no atom moved and the spins started along c. All the others leave it out.", "Moments that are too large can reverse the polarisation's sign, as they do in iron.", "In our tests r²SCAN made most magnetic metals' net moments too large, a few by over half. A weak moment can be several times too large, and even a large one may not be real."], "caution": "Some of these results are doubtful; see the notes after them.", "values": {"magnetic_order": "ferromagnetic", "kind_of_order_is_decided_in_this_method": true, "net_moment_μB_per_formula_unit": 7.39, "magnetisation_T": 0.56, "site_moments_μB": {"Ni1": 0.99, "Ni2": 0.99, "Ni3": 0.98, "Ni4": 0.93, "Ni5": 0.98, "Ni6": 0.83, "Ni7": 0.79, "Pt1": 0.34, "Pt2": 0.27, "Pt3": 0.3, "Pt4": 0.29, "Pt5": 0.27}, "spin_polarisation_at_fermi_level_percent": -63, "with_spin_orbit": {"sizes_of_spin_moments_μB": {"Ni": {"from": 0.78, "to": 0.99}, "Pt": 0.29}, "net_spin_moment_μB_per_formula_unit": 7.32}, "without_it_on_the_same_k_points": {"sizes_of_spin_moments_μB": {"Ni": {"from": 0.8, "to": 1.0}, "Pt": 0.3}, "net_spin_moment_μB_per_formula_unit": 7.49}, "list_of_orders": [{"order": "parallel spins", "energy_meV_per_magnetic_atom": 0}, {"order": "spins opposed in none of the Ni1–Ni2 pairs at 2.58 Å, none of the Ni1–Ni7 pairs at 2.61 Å, none of the Ni5–Ni7 pairs at 2.62 Å, none of the Ni1–Ni3 pairs at 2.63 Å, none of the Ni4–Ni5 pairs at 2.64 Å and all of the Ni2–Ni4 pairs at 2.66 Å", "energy_meV_per_magnetic_atom": 40}, {"order": "spins opposed in all of the Ni1–Ni2 pairs at 2.58 Å, none of the Ni1–Ni7 pairs at 2.61 Å, none of the Ni5–Ni7 pairs at 2.62 Å, none of the Ni1–Ni3 pairs at 2.63 Å, none of the Ni4–Ni5 pairs at 2.64 Å and none of the Ni2–Ni4 pairs at 2.66 Å", "energy_meV_per_magnetic_atom": 42}]}, "structure": {"cell": {"a": 4.533, "b": 7.908, "c": 4.588, "beta": 110.17}, "sites": [["Ni", "1a", 0, 0, 0], ["Ni", "1a", 0, 0.3265, 0], ["Ni", "1a", 0, 0.6677, 0], ["Ni", "1b", 0, 0.4968, 0.5], ["Ni", "1b", 0, 0.8305, 0.5], ["Ni", "1c", 0.5, 0.1642, 0], ["Ni", "1d", 0.5, 0.9969, 0.5], ["Pt", "1b", 0, 0.1523, 0.5], ["Pt", "1c", 0.5, 0.4954, 0], ["Pt", "1c", 0.5, 0.8461, 0], ["Pt", "1d", 0.5, 0.3241, 0.5], ["Pt", "1d", 0.5, 0.6712, 0.5]], "relaxed_in": "r²SCAN", "starting_structure": "a calculated one from the Alexandria database"}, "ground_state": {"method": "r²SCAN", "program": "dft", "energy_above_hull_meV_per_atom": 23}, "notes_on_the_results": {"notes": ["By their coarse meshes of k-points, the list's energies can be several meV off.", "The polarisation is averaged over about 0.1 eV, and is negative since it favours the minority spin.", "This is the lowest state found from 47 collinear starts. The list's distances and energies, per Ni, are from rougher runs with fewer k-points, on the structure relaxed from parallel spins. With the two compared states relaxed and with the full k-points, the best other state lies 40 meV per Ni higher. The list leaves out further states, from +46 up."]}}